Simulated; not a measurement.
{"formula": "SrB2O4", "space_group": "Cccm", "property": "effective masses", "method": {"name": "r²SCAN without spin–orbit coupling or phonons, as the bare bands' conductivity masses, averaged over each edge's carriers at 300 K", "program": "The DFT code and BoltzTraP2 26.3.1", "known_error": "In our tests against HSE06 with spin–orbit coupling, r²SCAN's mean masses were 8% off for the electrons of 12 semiconductors and 13% off for the holes of nine, which were mostly too light."}, "notes": ["A carrier's mass is the harmonic mean over directions.", "The distance to the next band is the least at one k-point, among the states within 0.1 eV of the edge.", "The remaining notes are on the crystal's structure and ground state.", "The gap in r²SCAN is typically 20 to 30% too narrow, by our tests."], "values": {"electron_mass_mₑ": 0.96, "electron_masses_by_direction_mₑ": {"along a": 0.5, "along b": 1.6, "along c": 2.1}, "electron_density_of_states_mass_mₑ": 1.1, "effective_density_of_conduction_states_at_300_K_per_cm3": 2.9e+19, "conduction_bottom_at": "Γ", "distance_to_the_next_conduction_band_eV": 0.07, "hole_mass_mₑ": 2.6, "hole_masses_by_direction_mₑ": {"along a": 1.3, "along b": 4.7, "along c": 4.8}, "hole_density_of_states_mass_mₑ": 2.8, "effective_density_of_valence_states_at_300_K_per_cm3": 1.2e+20, "valence_top_at": "Γ", "distance_to_the_next_valence_band_eV": 0.02}, "structure": {"cell": {"a": 4.044, "b": 8.597, "c": 8.648}, "sites": [["Sr", "4a", 0, 0, 0.25], ["B", "8l", 0.0001, 0.2548, 0], ["O", "8k", 0.25, 0.25, 0.1256], ["O", "8l", 0.2453, 0.8763, 0]], "relaxed_in": "r²SCAN", "starting_structure": "a calculated one from the Alexandria database"}, "ground_state": {"method": "r²SCAN", "program": "dft", "energy_above_hull_meV_per_atom": 97, "magnetic_order": "none"}, "notes_on_the_results": {"notes": ["The remaining notes are on the crystal's structure and ground state.", "The crystal lies 97 meV per atom above another structure of this formula, one built by analogy with a form of SrB₂S₄, in space group P2_1/c.", "Another structure of this formula, a measured one (COD 2004652) in space group Pbcn, lies 89 meV per atom below the crystal."]}, "run_times": {"this_property": ["r²SCAN single point with band energies (14 atoms, 81 k-points, bands at 78 k-points): 15 s on 4 vCPUs (Intel Xeon).", "r²SCAN single point with band energies, 4 runs (14 atoms, 81 k-points): from 8 s (bands at 186 k-points) to 10 s (bands at 320 k-points) on 16 vCPUs (Intel Xeon), summing to 35 s.", "BoltzTraP2, band interpolation and Boltzmann transport (14 atoms, 7 bands, 426 irreducible k-points): 8 s on 4 vCPUs (AMD EPYC).", "Together these used 11 vCPU-minutes."]}}